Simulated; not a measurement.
{"formula": "Mg6ZnCrO8", "space_group": "P4/mmm", "property": "relaxed structure and formation energy", "method": {"name": "r²SCAN+U (U = 1 eV on Cr)", "program": "dft", "known_error": "On oxides and halides with a U in our tests, it missed measured formation enthalpies by 0.03 eV per atom and volumes by 1% on average. Its competing phases and elements may have used any of our builds. Put on one zero, their energies agreed within 0.13 meV per atom in nine of ten, but about one magnetic run in fifty ended in another state."}, "notes": ["A learned potential took the relaxation's first steps, and DFT finished it. No distortion of lower symmetry was looked for, except any that an order of spins or orbitals brings, so the crystal may be unstable against one.", "The hull is built from a list of measured and predicted phases of these elements, in the same method. Most of those were relaxed by a learned potential and then loosely by DFT, which in a few left the potential's cell as it was.", "The energies of the metals with a U, and of O₂, F₂ and Cl₂, each have a shift that is fitted to measured formation enthalpies.", "The states at the Fermi level are averaged over about 0.1 eV.", "A label such as Mg1 counts that element's sites, in the structure's order.", "The formation energy is relative to hcp Mg, hcp Zn, Cr's fitted energy and O₂'s fitted energy.", "r²SCAN+U can choose the wrong magnetic order, or give one to a crystal that really has none."], "caution": "Some of these results are doubtful; see the notes after them.", "values": {"formation_energy_eV_per_atom": -2.669, "energy_above_hull_meV_per_atom": 111, "band_gap_eV": 0.0, "states_at_fermi_level_per_eV_per_atom": 0.06, "unenhanced_sommerfeld_coefficient_mJ_per_K2_per_mol_of_atoms": 0.14, "density_g_per_cm3": 4.26, "volume_Å3_per_atom": 9.54, "magnetic_order": "ferromagnetic", "kind_of_order_is_decided_in_this_method": false, "net_moment_μB_per_formula_unit": 3.98, "dimensions_of_bonding": 3, "is_polar": false, "nearest_neighbours_Å": {"Mg–O": 2.07, "Cr–O": 2.12, "Zn–O": 2.12}, "neighbours": {"Mg1, Mg2 and Mg3": "6 O at 2.07 to 2.13 Å [MgO₆ octahedron]", "Zn": "6 O (2 at 2.12 and 4 at 2.13 Å) [ZnO₆ octahedron]", "Cr": "6 O (2 at 2.12 and 4 at 2.13 Å) [CrO₆ octahedron]", "O1": "2 Mg at 2.09 Å, 2 Zn at 2.13 Å and 2 Cr at 2.13 Å", "O2": "6 Mg (2 at 2.10 and 4 at 2.13 Å)", "O3": "5 Mg (1 at 2.07 and 4 at 2.13 Å) and 1 Zn at 2.12 Å", "O4": "5 Mg (1 at 2.08 and 4 at 2.13 Å) and 1 Cr at 2.12 Å"}, "shortest_distances_of_other_pairs_Å": {"Mg–Zn": 2.99, "Mg–Cr": 2.99, "Mg–Mg": 2.99, "Zn–Cr": 3.01}, "lowest_mixture_of_other_formulas": [{"formula": "MgO", "space_group": "Fm-3m", "share_of_atoms": 0.75, "formation_energy_eV_per_atom": -3.047, "structure_is_from": "the Materials Project"}, {"formula": "ZnCr2O4", "space_group": "Fd-3m", "share_of_atoms": 0.219, "formation_energy_eV_per_atom": -2.261, "structure_is_from": "the Materials Project"}, {"formula": "Zn", "share_of_atoms": 0.031}], "energy_above_that_mixture_meV_per_atom": 111}, "structure": {"cell": {"a": 4.263, "c": 8.395}, "sites": [["Mg", "1a", 0, 0, 0], ["Mg", "1c", 0.5, 0.5, 0], ["Mg", "4i", 0, 0.5, 0.2505], ["Zn", "1b", 0, 0, 0.5], ["Cr", "1d", 0.5, 0.5, 0.5], ["O", "2e", 0, 0.5, 0.5], ["O", "2f", 0, 0.5, 0], ["O", "2g", 0, 0, 0.247], ["O", "2h", 0.5, 0.5, 0.248]], "relaxed_in": "r²SCAN+U (U = 1 eV on Cr)", "before_relaxation": {"source": "a calculated one from the Materials Project", "space_group": "P4/mmm", "cell": {"a": 4.34, "c": 8.463}, "sites": [["Mg", "1a", 0, 0, 0], ["Mg", "1c", 0.5, 0.5, 0], ["Mg", "4i", 0, 0.5, 0.2506], ["Zn", "1b", 0, 0, 0.5], ["Cr", "1d", 0.5, 0.5, 0.5], ["O", "2e", 0, 0.5, 0.5], ["O", "2f", 0, 0.5, 0], ["O", "2g", 0, 0, 0.2452], ["O", "2h", 0.5, 0.5, 0.2505]]}}, "notes_on_the_results": {"notes": ["Through its 6 O, Mg1 shares edges with 12 Mg, and corners with 4 Mg (Mg–O–Mg 180°) and 2 Zn. Through its 6 O, Mg2 shares edges with 12 Mg, and corners with 4 Mg (Mg–O–Mg 180°) and 2 Cr. Through its 6 O, Mg3 shares edges with 8 Mg, 2 Zn and 2 Cr, and corners with 6 Mg (Mg–O–Mg 178 to 180°). Through its 6 O, Zn shares edges with 8 Mg and 4 Cr, and corners with 2 Mg and 4 Zn (Zn–O–Zn 180°). Through its 6 O, Cr shares edges with 8 Mg and 4 Zn, and corners with 2 Mg and 4 Cr (Cr–O–Cr 180°).", "Another structure of this formula, one from the Materials Project in space group P4/mmm too, lies 3 meV per atom below the crystal, which counts as a tie, and has nearly the same volume.", "The magnetic order is undecided, since the lowest states are too close to rank with confidence.", "The Cr ions lie on a symmetry axis and, by a rough count from the net moment, may have their d level partly filled, and no run started from a Jahn–Teller distortion that alternates from ion to ion. So r²SCAN+U could have missed a gap that needs such a distortion, or an order of the orbitals or charges.", "Occupations of the d shells' natural orbitals, out of 1 for each spin, with U = 1 eV on Cr: Cr, majority 1.00 × 3, 0.74, 0.49 and minority 0.14, 0.13, 0.06 × 3.", "The electrons with a U may settle in several states, and this is the lowest that a search found in this cell.", "Its Fermi level lies about 1.6 eV above a gap of about 0.6 eV, with 1 electron between them for every 16 atoms.", "The crystal comes out as a metal with its U, which suits insulators: a U favours moments, and an order of charges or orbitals that would open a gap can be missed."]}, "run_times": {"relaxation_and_ground_state": ["The learned potential PET-OMat, first guess at the structure, which DFT may not use (16 atoms): 14 s on 4 vCPUs (Intel Xeon).", "r²SCAN+U single point, 8 runs (spin-polarised): from 7 s (16 atoms, 36 k-points, light settings) to 22 s (32 atoms, 64 k-points, light settings) on 4 vCPUs (AMD EPYC), summing to 1.8 min.", "r²SCAN+U single point, 6 runs (spin-polarised): from 10 s (32 atoms, 64 k-points, light settings) to 37 s (32 atoms, 676 k-points) on 16 vCPUs (AMD EPYC), summing to 2.0 min.", "r²SCAN+U search for the lowest filling of the orbitals, 2 runs (16 atoms, 18 k-points, spin-polarised, light settings): 6 to 9 s each on 4 vCPUs (AMD EPYC).", "r²SCAN+U relaxation, 3 runs (spin-polarised): from 18 s (16 atoms, 216 k-points, 6 steps) to 72 s (32 atoms, 676 k-points, 5 steps) on 16 vCPUs (AMD EPYC), summing to 2.4 min.", "r²SCAN+U single point with band energies, 2 runs (16 atoms, 1,352 k-points, spin-polarised): 21 s (bands at 158 k-points) and 26 s (bands at 19 k-points) on 16 vCPUs (AMD EPYC).", "Together these used 91 vCPU-minutes."]}}